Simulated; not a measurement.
{"formula": "CaLa2MgFe", "space_group": "P4/mmm", "property": "altermagnetism and spin splitting", "method": {"name": "r²SCAN", "program": "dft", "known_error": "Its classing of a given order agreed with a second analysis for all 137 antiferromagnets in our tests, so it is as sure as the calculated order and structure."}, "notes": ["The remaining notes are on the crystal's structure and ground state.", "r²SCAN puts the magnetic metals Cr, Fe and Co too low in energy beside many of their compounds, so one that has been made can seem unstable, most of all where that element is among its competing phases.", "r²SCAN can give a metal moments that are too large, or that the real one lacks, and can choose the wrong order."], "caution": "The crystal's structure or ground state is in some doubt; see the notes after the results.", "values": {"is_altermagnet": false, "largest_spin_moment_within_a_sphere_μB": 1.68}, "structure": {"cell": {"a": 5.373, "c": 5.401}, "sites": [["Ca", "1a", 0, 0, 0], ["La", "2e", 0, 0.5, 0.5], ["Mg", "1c", 0.5, 0.5, 0], ["Fe", "1d", 0.5, 0.5, 0.5]], "relaxed_in": "r²SCAN", "starting_structure": "a calculated one from the Alexandria database"}, "ground_state": {"method": "r²SCAN", "program": "dft", "energy_above_hull_meV_per_atom": 224, "magnetic_order": "antiferromagnetic"}, "notes_on_the_results": {"notes": ["In the calculated order, spins are opposed in all of the Fe–Fe pairs at 5.37 Å and in all at 5.40 Å. The real crystal's pattern can be another.", "It isn't an altermagnet, since a translation takes one spin's atoms to the other's, which makes the two spins' bands the same at every k-point. None of the orders that were searched is one.", "The remaining notes are on the crystal's structure and ground state.", "Against the structure on which the magnetic orders were first compared, the lowest one's relaxation strains the crystal by up to 2.0%."]}}